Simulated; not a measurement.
{"step": "AlF2I* → AlFI* + F*", "face": "γ-TiAl(110)", "about": "Part of a network of reactions for the thermal atomic layer deposition of TiAl on itself. The slab was cut from the crystal at rev-vdW-DF2's lattice (a = 2.808, c = 4.064 Å), and is 8.4 Å thick, with its lowest 57% of atoms held and Al outermost. Its indices are those of the usual four-atom cell, whose a is √2 times that one. In rev-vdW-DF2 it had the lowest surface energy, by only 1 to 3%, of 8 endings of 5 low-index faces that aren't polar, each in its smallest cell, at chemical potentials midway between those of the film's equilibria with its two neighbouring solids. In rev-vdW-DF2's tests of this slab with Cl, CO and an adatom, a finer k-mesh than the energies' moved an energy of adsorption by up to 0.02 eV (1.3%), a wider cell (where the site was the same) by 0.02 eV (1.4%), and more held layers by 0.09 eV (6.0%), where the percentages are of those energies' mean size. The film is taken to be this form of the crystal, though it may grow in another, or be amorphous. The clean slab has no moment in rev-vdW-DF2, but r²SCAN+rVV10 has a magnetic state that is 5 meV an atom lower, which isn't used.", "method": "Plane-wave PAW DFT in our DFT code. rev-vdW-DF2 made the structures and vibrations, from starts that learned potentials proposed, and r²SCAN+rVV10, optB88-vdW and RPBE are single points on those structures. optB88-vdW is close kin to rev-vdW-DF2, so their agreement shows little, and RPBE has no dispersion, so it binds large fragments too weakly. A star marks what is adsorbed. Each fragment is alone in its cell on a clean face, where a film that grows is crowded and rough. Energies are electronic, with no zero-point energy unless they say so. The slab is Al48Ti36, with its lowest 48 atoms held, in a cell of 1.37 nm² by 25 Å, with a dipole correction. Its k-mesh is 2×2 shifted for structures and 3×3 for energies, which are extrapolated from a Gaussian smearing of 0.2 eV. Each energy had a search for lower electronic states. rev-vdW-DF2's also tested for a magnet, and the other methods have spin only where it found one. Wavenumbers are with the slab held still, so by the reduced mass the stretch of a bond to one of its atoms is too low, by up to about half where that atom is much the lighter. Reactants and products are each at their lowest found, and apart, from runs that aren't among those timed here. Free molecules and solids were relaxed in rev-vdW-DF2 too, in cells and meshes of their own, and each method has one cutoff for them and the slab. Atoms count as bonded within 1.22 times the sum of their covalent radii plus 0.1 Å, and hollows of different stacking aren't told apart.", "search": "The learned potential PET-MAD began 18 scans and 40 guesses with the bonds half made, and refined the lowest, which it also tried at 24 other places. Another learned potential climbed from 32 copies of the lowest tops. DFT tried 3 of the lowest paths, and a lower one may exist. Moves between sites and conformers are taken to be faster than the step. One calculator jumped between all these structures, which is the likely cause of any warning on its trajectory's energy.", "known_errors": ["Against 15 barriers of small molecules on Ru, Rh, Ir and NiAl, derived from measurements (three are those of functionals that match molecular beams, one of them RPBE), the mean absolute error was 0.41 eV (46% of the mean size) in rev-vdW-DF2, 0.50 (55%) in r²SCAN+rVV10, 0.35 (39%) in optB88-vdW and 0.16 (18%) in RPBE. On average rev-vdW-DF2 put the 7 from the gas 0.56 eV (77%) too low, the 5 splittings on the surface 0.29 eV (31%) too low and the 3 recombinations 0.28 eV (22%) too high. In rev-vdW-DF2, 29 differences between them of over 0.2 eV (0.87 on average) were 58% off, and 86% had the right sign. So rev-vdW-DF2 missed our pass mark (0.2 eV and 25%, with differences under 50% off and 85% right in sign). RPBE met it. Trends between faces are barely tested. No measured case had a halogen, a precursor or a large ligand, or was on Mo or a silicide.", "In all 26 whole reactions that were checked against tabulated enthalpies (of metal halides, carbonyls and RuO₄), all four methods put the way from the gaseous precursor to the film too far uphill, by a mean 1.6 to 1.9 eV a molecule (47% to 57% of the mean size). Their spread doesn't show this error, and how it's shared among the steps is unknown.", "A random 162 steps were searched again on PET-MAD alone, about three times as hard and from another seed. In rev-vdW-DF2 its top was over 0.1 eV lower (about 14% of a typical barrier) in 24, and that much higher in 11. Only 10 of the lower ones were converged saddles that lead to the products, and those were at most 0.5 eV lower.", "As a test of the program alone, VASP made r²SCAN+rVV10 single points on the same structures for 1099 steps of smaller fragments without spin. Its barriers differed from our DFT code's by a mean 0.004 eV (0.6% of their mean size), and by at most 0.03."], "outcome": "The top is a saddle that was converged on DFT's forces, with a negative curvature along its mode. DFT relaxations from its two sides gave the structures before and after it. Those could stop at 0.05 eV/Å, so either may be a shelf and no true minimum.", "top_above_the_reactants_eV": {"rev-vdW-DF2": 0.64, "r²SCAN+rVV10": 0.77, "optB88-vdW": 0.66, "RPBE": 0.59, "range": "0.18 eV, 27% of their mean size (0.13 eV without RPBE)"}, "top_above_the_free_molecule_eV": {"rev-vdW-DF2": -1.64, "r²SCAN+rVV10": -1.77, "optB88-vdW": -1.65, "RPBE": -1.0, "range": "0.77 eV, 51% of their mean size (0.13 eV without RPBE)", "signs": "agree"}, "reaction_energy_eV": {"rev-vdW-DF2": 0.41, "r²SCAN+rVV10": 0.51, "optB88-vdW": 0.44, "RPBE": 0.42, "range": "0.10 eV, 22% of their mean size (0.10 eV without RPBE)", "signs": "agree"}, "rates": {"about": "By transition-state theory, at kT/h over the highest in free energy of the top and the two sides, with no tunnelling, diffusion or count of equivalent paths. Where two fragments meet, a constant is per site, and is to be multiplied by both coverages. The adsorbate's atoms vibrate harmonically on a rigid slab, with imaginary modes and those under 50 cm⁻¹ raised to that, which understates the entropy of what is loosely bound.", "°C": [200, 300, 400], "forward": {"rev-vdW-DF2_zero_point_change_to_the_top_eV": -0.02, "rev-vdW-DF2_prefactor_over_the_top_at_300_°C_per_s": "9.8e+12", "log10_rate_constant_per_s": {"rev-vdW-DF2": [6.4, 7.6, 8.4], "r²SCAN+rVV10": [5.0, 6.4, 7.4], "optB88-vdW": [6.2, 7.4, 8.3], "RPBE": [6.9, 8.0, 8.8], "range": [1.9, 1.6, 1.4], "range_without_RPBE": [1.4, 1.2, 1.0]}}, "backward": {"rev-vdW-DF2_zero_point_change_to_the_top_eV": -0.01, "rev-vdW-DF2_prefactor_over_the_top_at_300_°C_per_s": "4.9e+12", "log10_rate_constant_per_s": {"rev-vdW-DF2": [10.3, 10.8, 11.1], "r²SCAN+rVV10": [9.9, 10.4, 10.8], "optB88-vdW": [10.4, 10.8, 11.1], "RPBE": [10.9, 11.3, 11.5], "range": [1.0, 0.9, 0.7], "range_without_RPBE": [0.5, 0.4, 0.3]}}, "from_the_gas": {"about": "Of an ideal gas that is trapped at every collision, and then either leaves or takes this step, on 15 sites a nm².", "collisions_per_site_and_s_at_10_Pa": [5800.0, 5300.0, 4900.0], "log10_chance_per_collision": {"rev-vdW-DF2": [0.0, 0.0, 0.0], "r²SCAN+rVV10": [0.0, 0.0, 0.0], "optB88-vdW": [0.0, 0.0, 0.0], "RPBE": [0.0, 0.0, 0.0], "range": [0.0, 0.0, 0.0], "range_without_RPBE": [0.0, 0.0, 0.0]}}}, "in_rev-vdW-DF2": {"apart": {"AlF2I*": "Al to 4 Al and 1 Ti; F to 1 Al (×2)", "AlFI*": "Al to 4 Al and 1 Ti; F to 1 Al", "F*": "F to 2 Al"}, "along_the_path": {"before": {"eV_against_the_top_on_the_structures_mesh": -0.62, "parting_Al1–F3_Å": 1.85, "bonded": "Al to 4 Al and 1 Ti; F to 1 Al (×2)"}, "top": {"eV_against_the_top_on_the_structures_mesh": 0.0, "parting_Al1–F3_Å": 3.25, "bonded": "Al to 4 Al and 1 Ti; F to 1 Al (×2)"}, "after": {"eV_against_the_top_on_the_structures_mesh": -0.21, "parting_Al1–F3_Å": 3.67, "bonded": "Al to 4 Al and 1 Ti; F to 1 Al; F to 2 Al"}}, "at_the_top": {"bonds_to_the_slab_Å": {"Al1–Ti(s)": [2.58], "Al1–Al(s)": [2.71, 2.79, 2.92, 2.98], "F2–Al(s)": [1.95], "F3–Al(s)": [1.75]}, "own_bonds_Å": {"Al1–F2": 1.83, "Al1–I4": 2.55}, "bader_charge_e": -1.68, "bader_charges_e": {"Al1": 0.9, "F2": -0.97, "F3": -0.93, "I4": -0.68}, "work_function_eV": {"clean": 4.29, "with_it": 4.76}, "d_band_centre_of_the_bonded_atoms_when_clean_eV": 1.13, "largest_move_of_a_slab_atom_Å": 0.21, "wavenumbers_cm-1": "116i 16 27 85 100 114 162 199 257 373 482 498", "structure_Å": "Al1 0.00 0.00 1.29; F2 -1.42 0.96 1.92; F3 -2.03 -2.53 1.61; I4 1.35 -0.74 3.32; Ti(s) 0.00 -0.26 -1.28; Al(s) 2.13 -1.65 0.02; Al(s) -2.08 -1.66 0.10; Al(s) 2.18 1.14 -0.01; Al(s) -2.14 1.19 0.13"}}, "notes": ["No barrier was sought between the gas and its adsorbed state."], "run_times": ["a search for a fragment's poses with the learned potential PET-MAD (88 atoms): 456 s on 16 vCPUs (AMD EPYC).", "a search for a step's saddles with the learned potential PET-MAD (88 atoms): 720 s on 16 vCPUs (Intel Xeon).", "rev-vdW-DF2 search for a saddle and its ends in our DFT code, with the learned potential PET-MAD choosing the steps, 2 runs (88 atoms): 278 to 572 s each on 16 vCPUs (AMD EPYC, Intel Xeon).", "rev-vdW-DF2 relaxation of a slab in our DFT code (84 atoms): 24 s on 16 vCPUs (AMD EPYC).", "rev-vdW-DF2 single point on a slab in our DFT code, with a search for lower electronic states, 3 runs (84 to 88 atoms): 22 to 384 s each on 16 vCPUs (AMD EPYC, Intel Xeon).", "r²SCAN+rVV10 single point on a slab in our DFT code, with a search for lower electronic states, 2 runs (84 to 88 atoms): 85 to 122 s each on 16 vCPUs (AMD EPYC).", "optB88-vdW single point on a slab in our DFT code, with a search for lower electronic states, 2 runs (84 to 88 atoms): 35 to 39 s each on 16 vCPUs (AMD EPYC).", "RPBE single point on a slab in our DFT code, with a search for lower electronic states, 2 runs (84 to 88 atoms): 26 to 49 s each on 16 vCPUs (AMD EPYC, Intel Xeon).", "searches for saddles and their ends with a learned potential, and not DFT (88 atoms): 29 s on one shared H100.", "rev-vdW-DF2 force constants of an adsorbate by finite differences in our DFT code (88 atoms): 275 s on 16 vCPUs (AMD EPYC)."]}